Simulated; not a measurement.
{"formula": "MgZnTe2", "space_group": "P-4m2", "property": "point defect", "of": {"defect": "Li on Mg's site"}, "method": {"name": "r²SCAN+rVV10 supercell at one k-point, searched from several starting structures in PBEsol, corrected for its size, and set against HSE06's band edges", "program": "VASP 6.6.1, with our DFT code for the band edges and the permittivity, and pydefect 0.10.1 for the correction", "known_error": "Twenty-four acceptors' levels were 0.26 eV from measured ones on average, and mostly too deep, and localised holes were up to 0.8 eV too deep; formation energies were 0.5 eV off for Schottky and Frenkel pairs, nearly all in halides, and a like calculation of neutral oxygen vacancies was 0.8 eV off."}, "notes": ["Charges from +3 to −1 were calculated, in a supercell of 48 atoms whose images lie 11.7 Å apart. There, at one mean-value k-point, away from Γ, VASP relaxed 14 defect structures with PBEsol, and then, with r²SCAN+rVV10, the best at each charge that the defect held. A relaxation stops, often at its first step in the second functional, once it is predicted to gain under 4 meV more in the first or 8 meV in the second, and that gain is counted. One that runs out of steps may have up to 50 meV left. The size correction (after Kumagai and Oba) uses a static permittivity of 8.6 to 8.8 by axis.", "The remaining notes are on the crystal's structure and ground state.", "The gap in r²SCAN+rVV10 is typically 20 to 30% too narrow, by our tests.", "With spin–orbit coupling a gap in r²SCAN+rVV10 is usually too narrow, so it needn't be nearer the real one than the gap without."], "caution": "Some of these results are doubtful; see the notes after them.", "structure": {"cell": {"a": 4.409, "c": 6.319}, "sites": [["Mg", "1a", 0, 0, 0], ["Zn", "1c", 0.5, 0.5, 0.5], ["Te", "2g", 0, 0.5, 0.2651]], "relaxed_in": "r²SCAN+rVV10", "starting_structure": "a calculated one, made by putting other elements into a structure from the Materials Project or the Crystallography Open Database and relaxing it with the learned potential PET-OMat"}, "values": {"host_band_gap_eV": 2.54, "stable_charges": [0, -1], "further_charges_may_be_stable": true, "transition_levels": [{"charges": "0/-1", "above_valence_band_eV": 0.38, "below_conduction_band_eV": 2.17, "kind": "hole localised at the defect"}], "formation_energy_with_fermi_level_at_valence_band_top_eV": {"0": 0.97, "-1": 1.35}, "formation_energy_with_fermi_level_in_mid_gap_eV": 0.07, "growth_for_these_energies": {"favours_the_defect": "most", "chemical_potentials_from_elements_at_0_K_eV": {"Li": -1.72, "Mg": -1.97}, "in_equilibrium_with": ["the phases into which the crystal would decompose, in its place", "solid MgTe from the Materials Project", "solid Li₂Te from the Materials Project", "solid MgTe₂ from the Materials Project"]}, "unpaired_electrons": {"0": 1, "-1": 0}}, "ground_state": {"method": "r²SCAN+rVV10", "program": "our DFT code", "energy_above_hull_meV_per_atom": 21, "magnetic_order": "none"}, "notes_on_the_results": {"notes": ["Aligned by the mean electrostatic potential, HSE06's valence-band top lies 0.27 eV below r²SCAN+rVV10's, and its conduction-band bottom 0.17 eV above r²SCAN+rVV10's, whose gap is 2.11 eV with the supercell's settings. These values leave out spin–orbit coupling, which narrows the ground state's gap by 0.26 eV. Unless it is said below, a deep level stays put while those edges move, so its depth changes by that edge's shift.", "At the level (0/−1) the hole is localised on a single Te (one with 1 Li, 1 Mg and 2 Zn neighbours). Its energy is taken from the orbital that it empties, in the distorted cell with that orbital filled, since r²SCAN would spread it out, and moves with the valence-band top from r²SCAN to HSE06. In our tests holes that spread this far over their neighbours came out 0.2 to 0.3 eV too deep in a cell of the usual size. It isn't known whether the defect can turn positive, since no starting structure put a second hole into the first one's distortion.", "At a charge of −1, it has 4 Te at 2.69 Å, where Mg had 4 Te at 2.77 Å. At a charge of 0 the defect has the localised hole. 46% of its orbital is on one Te, with 18% in all on two more Te nearby. The first Te's 2 bonds to Zn, of 2.62 Å, lengthen by 0.05 Å, its bond to Li, of 2.69 Å, lengthens by 0.32 Å, and its bond to Mg, of 2.74 Å, lengthens by 0.09 Å. The Te moves 0.24 Å relative to those neighbours.", "These energies put the crystal 21 meV per atom above its competing phases of other formulas, which is within the functional's error, so it is taken as level with them, which narrows the chemical potentials' range or fixes them.", "The following capture's numbers are only for information, and aren't settled, since the carrier is loosely trapped, and in GaN such a one's emission came out 0.8 eV too low. At a charge of 0 the defect can capture an electron from the conduction-band bottom, which frees 2.17 eV. The atoms then move, by 4.0 amu^½ Å in mass-weighted distance, and give 0.32 eV to phonons, so the emission peaks at 1.85 eV. Of that relaxation, 0.08 eV is the correction for the cell's size, mostly for the ions' polarisation beyond it. The motion and its forces are only those within the cell. By the forces that set off that motion, the phonons' mean energy is 25 meV, and so the Huang–Rhys factor is 13. That makes the band 0.21 eV wide at half its height in the cold, and 0.31 eV at 300 K. The two states' parabolas cross 2.7 eV up, which is the classical barrier to capture without light. Any error in HSE06's gap passes into these energies.", "With the Fermi level less than 1.20 eV below the conduction-band bottom its energy is below zero, so it would form until it had pushed the Fermi level back.", "Only the nearest neighbours are listed, so longer bonds may be left out. HSE06 often makes so wide a gap too narrow, by a few tenths of an eV or, in the widest, by over 2 eV, so levels may lie further from one edge or both than is given, and one just inside the true gap may be missed. The edges' error also passes into the formation energies of charged states, and of those with a shallow or localised carrier.", "The remaining notes are on the crystal's structure and ground state.", "Another structure of this formula, one from Alexandria in space group I-42d, lies 6 meV per atom below the crystal."]}, "run_times": {"this_property": ["Our DFT code, r²SCAN single point, 2 runs (4 atoms): 5 s (72 k-points) and 7 s (294 k-points) on 4 vCPUs (AMD EPYC).", "Our DFT code, r²SCAN single point with band energies, 2 runs (4 atoms, 72 k-points): 5 s (bands at 10 k-points) and 9 s (bands at 63 k-points) on 4 vCPUs (AMD EPYC).", "Our DFT code, HSE06 single point with band energies (4 atoms, 72 k-points, bands at 2 k-points): 29 s on 16 vCPUs (AMD EPYC).", "Our DFT code, r²SCAN single point with band energies (4 atoms, 245 k-points, bands at 4 k-points): 4 s on 4 vCPUs (Intel Xeon 6975P-C).", "Our DFT code, r²SCAN DFPT Γ-point phonons, permittivity and Born charges with their ground state (4 atoms, 108 k-points, 256-point k-mesh for the density and further k-points of its own for the field's response): 42 s on 4 vCPUs (Intel Xeon 6975P-C).", "pydefect, finite-size charge corrections, 20 runs: 2 to 3 s each on 4 vCPUs, summing to 49 s.", "Its runs, timed or not, include those on the perfect crystal, and any on an element, but not those behind its hull of competing phases."]}}